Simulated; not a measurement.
{"formula": "Cs2RbPaSe4", "space_group": "P2/m", "property": "effective masses", "method": {"name": "r²SCAN+rVV10 without spin–orbit coupling or phonons, as the bare bands' conductivity masses, averaged over each edge's carriers at 300 K", "program": "The DFT code and BoltzTraP2 26.3.1"}, "notes": ["A carrier's mass is the harmonic mean over directions.", "The distance to the next band is the least at one k-point, among the states within 0.1 eV of the edge.", "Values are capped at 50 mₑ. A heavier mass is only rough, and the interpolation's noise can make it far too light.", "In reality an actinide's 5f bands are much changed by spin–orbit coupling and by correlation, which are left out, so the figures for any edge that is made of them are only a rough guide.", "Coordinates of k are in the reciprocal axes of the conventional cell.", "The remaining notes are on the crystal's structure and ground state.", "Few compounds of Pa have been made, so a missing competing phase is likelier than usual.", "The gap in r²SCAN+rVV10 is typically 20 to 30% too narrow, by our tests.", "With spin–orbit coupling a gap in r²SCAN+rVV10 is usually too narrow, so it needn't be nearer the real one than the gap without."], "caution": "Some of these results are doubtful; see the notes after them.", "structure": {"cell": {"a": 8.201, "b": 4.399, "c": 8.574, "beta": 107.31}, "sites": [["Cs", "1a", 0, 0, 0], ["Cs", "1e", 0.5, 0.5, 0], ["Rb", "1f", 0, 0.5, 0.5], ["Pa", "1g", 0.5, 0, 0.5], ["Se", "2m", 0.295, 0, 0.6919], ["Se", "2n", 0.3081, 0.5, 0.3141]], "relaxed_in": "r²SCAN+rVV10", "starting_structure": "a calculated one from the Alexandria database"}, "values": {"electron_mass_mₑ": 7.2, "electron_masses_by_direction_mₑ": {"along b": 2.7, "along [101]": 23, "at 3° from [10−1]": "over 50"}, "electron_density_of_states_mass_mₑ": 13, "effective_density_of_conduction_states_at_300_K_per_cm3": 1.2e+21, "conduction_bottom_at": "zone-boundary point k = (0.5, 0.5, 0)", "distance_to_the_next_conduction_band_eV": 0.0, "hole_mass_mₑ": 1.1, "hole_masses_by_direction_mₑ": {"along b": 0.94, "at 15° from c": 1.0, "at 15° from the normal to the bc plane": 1.7}, "hole_density_of_states_mass_mₑ": 1.1, "effective_density_of_valence_states_at_300_K_per_cm3": 2.8e+19, "valence_top_at": "zone-boundary point k = (0.5, 0, −0.5)", "distance_to_the_next_valence_band_eV": 0.29}, "ground_state": {"method": "r²SCAN+rVV10", "program": "dft", "energy_above_hull_meV_per_atom": 0, "magnetic_order": "none"}, "notes_on_the_results": {"notes": ["Electrons, whose edge lies at the zone-boundary point k = (0.5, 0.5, 0): 2.70 mₑ along b, 22.9 along [101] and 1000 at 3° from [10−1], with a harmonic mean of 7.22. Their density-of-states mass, with all bands and valleys, is 12.8 mₑ. At the edge's own wavevector, the next band lies 0.01 eV higher. Among the states within 0.1 eV of the edge, that vertical distance falls to zero."], "on_the_method": {"known_error": "We have no test on bands as narrow as its electrons', whose masses depend strongly on the functional, and whose real carriers often hop as small polarons."}}, "run_times": {"this_property": ["r²SCAN+rVV10 single point with band energies, 5 runs (8 atoms, 32 k-points): from 8 s (bands at 56 k-points) to 18 s (bands at 320 k-points) on 16 vCPUs (AMD EPYC), summing to 60 s.", "BoltzTraP2, band interpolation and Boltzmann transport (8 atoms, 6 bands, 456 irreducible k-points): 6 s on 4 vCPUs (AMD EPYC).", "Together these used 16 vCPU-minutes."]}}